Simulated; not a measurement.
{"formula": "PrRh2P2", "space_group": "P4/nmm", "property": "surface energy and work function", "of": {"face": "(1 0 1)", "termination": "half a plane of Pr, with RhP at 0.93 Å beneath it as cut"}, "method": {"name": "r²SCAN on a slab", "program": "our DFT code", "known_error": "In our r²SCAN tests, work functions were 0.2 eV too low on average and up to 0.7 (37 faces of 16 crystals), and five elements' mean surface energies within 21% of measurement; compounds' are untested."}, "notes": ["The surface stress is rough: in our test on one face of a metal, it went from 0.8 to 1.9 N/m with the mesh and the thickness.", "The cut leaves half of one plane on each side, and a face that ends in a whole plane can have very different values.", "The cut breaks 22.9 Pr–Rh (3.21 to 3.23 Å), 13.8 Pr–P (3.12 to 3.17 Å), 9.2 Rh–P (2.34 to 2.47 Å) and 4.6 Rh–Rh (2.95 Å) bonds per nm², for the two new faces together.", "The slab is bare and stoichiometric. A learned potential (PET-OMat) chose its cut and starting positions, from which r²SCAN relaxed it. A reconstruction may have been missed, and no other thickness was tried.", "The remaining notes are on the crystal's structure and ground state.", "Pr is calculated as trivalent, with its 4f electrons held in the core, so their moment and levels are left out. Its PAW file is pslibrary's, regenerated with an added f projector that was set by agreement with VASP."], "caution": "The crystal's structure or ground state is in some doubt; see the notes after the results.", "values": {"surface_energy_J_per_m2": 1.23, "work_function_eV": 2.92, "tensile_surface_stress_averaged_over_directions_N_per_m": 1.9, "outer_atoms_move_out_from_slab_middle_A": {"Pr": -0.21}}, "structure": {"origin_choice": 2, "cell": {"a": 4.173, "c": 9.573}, "sites": [["Pr", "2c", 0.25, 0.25, 0.258], ["Rh", "2a", 0.75, 0.25, 0], ["Rh", "2c", 0.25, 0.25, 0.6102], ["P", "2b", 0.75, 0.25, 0.5], ["P", "2c", 0.25, 0.25, 0.8626]], "relaxed_in": "r²SCAN", "starting_structure": "a calculated one from the Materials Project", "slab": {"atoms": 30, "thickness_A": 11.5, "surface_cell": {"a": 4.17, "b": 10.44, "gamma": 90.0}}}, "ground_state": {"method": "r²SCAN", "program": "our DFT code", "energy_above_hull_meV_per_atom": 8, "magnetic_order_without_4f_moments": "none"}, "notes_on_the_results": {"notes": ["Another cut of this face gives 1.13 J/m².", "The remaining notes are on the crystal's structure and ground state.", "Learned potentials relaxed some other structures of this formula and put them higher, and DFT didn't calculate them, so one may still be lower."]}, "run_times": {"this_property": ["The learned potential PET-OMat, first guess at the structure, which DFT may not use (10 atoms): 7 s on 4 vCPUs (AMD EPYC).", "The learned potential PET-OMat, screening and relaxations of candidate slabs, 3 runs (at most 112 atoms): from 36 s (1 face) to 4.0 min (13 faces) on 16 vCPUs (AMD EPYC), summing to 5.4 min.", "Our DFT code, r²SCAN relaxation in a fixed cell, 5 runs (cell with vacuum): from 19 s (20 atoms, 81 k-points, 5 steps) to 56 s (30 atoms, 36 k-points, 5 steps) on 16 vCPUs (AMD EPYC), summing to 3.5 min.", "Our DFT code, r²SCAN single point, 9 runs: from 8 s (10 atoms, 1,183 k-points) to 53 s (30 atoms, 78 k-points, cell with vacuum) on 16 vCPUs (AMD EPYC), summing to 4.5 min.", "Together these used 3.6 vCPU-hours.", "These runs were for 5 cuts of its faces together."]}}